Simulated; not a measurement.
{"formula": "Rb2KInF6", "space_group": "P2_1/c", "property": "electronic permittivity and Born charges", "method": {"name": "HSE06 perturbation theory, with the ions held, on the structure from r²SCAN", "program": "dft", "known_error": "In our tests of HSE06 on 19 crystals without moments, the electronic permittivity was typically 2% from the measured one, and at worst 35% too low."}, "notes": ["The indices and the reflectance, at normal incidence, hold well below the gap and above the vibrations, and the polarisability is by Clausius and Mossotti's relation. A single permittivity is a mean over directions, and the single index and the reflectance follow from the mean electronic permittivity. The principal indices are listed lowest first, and the birefringence is their spread.", "Tensors have x along a and y in the plane of a and b, and a Born tensor is that of the atom at its site's listed position, with a row for each direction of the field. An element's sites are numbered in the structure's order.", "The structure's stability wasn't tested in HSE06.", "The remaining notes are on the crystal's structure and ground state.", "The gap of a halide in r²SCAN is typically 25 to 35% too narrow, by our tests."], "structure": {"cell": {"a": 6.389, "b": 6.48, "c": 11.075, "beta": 125.08}, "sites": [["Rb", "4e", 0.259, 0.0378, 0.75], ["K", "2a", 0, 0, 0], ["In", "2d", 0.5, 0, 0.5], ["F", "4e", 0.2035, 0.0247, 0.2772], ["F", "4e", 0.2754, 0.6875, 0.0354], ["F", "4e", 0.3599, 0.2404, 0.0432]], "relaxed_in": "r²SCAN", "starting_structure": "a measured one from the Crystallography Open Database"}, "values": {"electronic_permittivity": 1.98, "refractive_index": 1.41, "principal_refractive_indices": [1.407, 1.407, 1.409], "birefringence": 0.002, "reflectance_below_the_gap": 0.029, "electronic_polarisability_Å3_per_formula_unit": 11.0, "electronic_permittivity_tensor": [[1.98, 0, 0], [0, 1.98, 0], [0, 0, 1.98]], "born_charges_e": [{"site": "Rb", "mean": 1.21, "tensor": [[1.22, -0.04, -0.01], [-0.04, 1.21, 0.01], [0.01, 0.02, 1.2]]}, {"site": "K", "mean": 1.21, "tensor": [[1.21, -0.03, 0.04], [0.01, 1.21, 0.02], [-0.02, 0.03, 1.22]]}, {"site": "In", "mean": 2.95, "tensor": [[2.95, -0.01, -0.03], [-0.02, 2.95, -0.06], [-0.03, -0.04, 2.96]]}, {"site": "F1", "mean": -1.1, "tensor": [[-0.97, -0.03, -0.12], [-0.03, -0.91, 0.05], [-0.11, 0.05, -1.41]]}, {"site": "F2", "mean": -1.1, "tensor": [[-1.25, 0.24, 0.05], [0.24, -1.11, -0.04], [0.06, -0.04, -0.93]]}, {"site": "F3", "mean": -1.1, "tensor": [[-1.08, -0.23, 0.08], [-0.24, -1.27, 0.09], [0.08, 0.09, -0.94]]}]}, "ground_state": {"method": "r²SCAN", "program": "dft", "energy_above_hull_meV_per_atom": 0, "magnetic_order": "none"}, "run_times": {"this_property": ["HSE06 single point (20 atoms, 8 k-points): 14 s on 16 vCPUs (Intel Xeon).", "HSE06 DFPT permittivity and Born charges with their ground state (20 atoms, 8 k-points, further k-points of its own for the field's response): 85 s on 16 vCPUs (Intel Xeon).", "Together these used 26 vCPU-minutes."]}}